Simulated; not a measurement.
{"formula": "YScIn2", "space_group": "P4/mmm", "property": "orbital make-up of the electronic states", "method": {"name": "r²SCAN, with Löwdin's projections of the states", "program": "our DFT code", "known_error": "In our tests on 61 crystals, our DFT code and VASP agreed within 0.05 eV on a centre and 1 point on a share nine times in ten, but another choice of orbitals often changes a share by 10 to 60% of itself, and typically moves a centre by 0.1 eV, or by 0.3 for an early metal's d and 0.7 for a metal's p."}, "notes": ["Our DFT code projects the states on free atoms' orbitals, made orthogonal by Löwdin's method, and our own script averages over energy, so counts and shares are approximate.", "A shell's centre is the mean energy of the middle 80% of its filled states, over all its element's atoms, and its marks are the means around their 10% and 90% points. Its count includes its share of the bonds, so a formally empty shell has one too.", "Energies are from the Fermi level, and states are counted down to −17 eV. A shell may have gaps between its marks, so its centre is a mean and needn't be a level. Weight in a distant band can pull a mark far out, and the centre too.", "Densities of states are of both spins, and are converged to about 5%, except beside narrow peaks and in dips. Those at the Fermi level are averaged over about 0.1 eV, so beside a steep edge they take in its tail.", "The rest of the states lies in shells that aren't named, such as most elements' outer s, or in no orbital, as between the atoms. Most metals' empty p shells aren't projected on, so their neighbours' counts and shares take in part of that weight.", "The d shells of Y and Sc are wide enough to take in part of the neighbours' states, so their weight in the filled states and at the Fermi level can be too high.", "These states are calculated without spin–orbit coupling, which would split In 5p.", "The remaining notes are on the crystal's structure and ground state.", "r²SCAN can give a metal moments that are too large, or that the real one lacks, and can choose the wrong order."], "values": {"filled_shells": {"Y 4d": {"electrons_per_atom": 2.3, "centre_eV": -1.88, "lower_mark_eV": -5.5, "upper_mark_eV": -0.4}, "Sc 3d": {"electrons_per_atom": 1.8, "centre_eV": -1.36, "lower_mark_eV": -4.4, "upper_mark_eV": -0.2}, "In 5s": {"electrons_per_atom": 1.1, "centre_eV": -5.82, "lower_mark_eV": -7.7, "upper_mark_eV": -2.9}, "In 5p": {"electrons_per_atom": 2.3, "centre_eV": -2.33, "lower_mark_eV": -5.9, "upper_mark_eV": -0.7}}, "states_at_the_fermi_level_per_eV_per_atom": 0.6, "mean_states_per_eV_per_atom_in_ranges_from_the_fermi_level": {"−1.5 to 0 eV": 0.66, "−0.3 to 0 eV": 0.46, "0 to 0.3 eV": 0.6, "0 to 1.5 eV": 0.74}, "shares_at_the_fermi_level_percent": {"Sc 3d": 43, "Y 4d": 29, "In 5p": 20, "In 5s": 3, "the rest": 5}, "states_at_the_fermi_level_per_eV_per_atom_of_its_element": {"Y 4d": 0.71, "Sc 3d": 1.03, "In 5s": 0.032, "In 5p": 0.24}}, "structure": {"cell": {"a": 4.695, "c": 4.425}, "sites": [["Y", "1a", 0, 0, 0], ["Sc", "1c", 0.5, 0.5, 0], ["In", "2e", 0, 0.5, 0.5]], "relaxed_in": "r²SCAN", "starting_structure": "a calculated one from the Alexandria database"}, "ground_state": {"method": "r²SCAN", "program": "our DFT code", "energy_above_hull_meV_per_atom": 20, "magnetic_order": "antiferromagnetic"}, "notes_on_the_results": {"notes": ["Within 1.5 eV of the Fermi level the density of states, per eV and atom and averaged over about 0.1 eV, is highest (0.97) at the upper end of that range. Within 1.5 eV of the Fermi level it is lowest (0.41) at −0.20 eV."]}, "run_times": {"this_property": ["Our DFT code, r²SCAN single point with density of states (8 atoms, 256 k-points, 1,568-point k-mesh for the density of states, spin-polarised): 23 s on 16 vCPUs (AMD EPYC)."]}}